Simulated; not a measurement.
{"formula": "Na2MnScTe4", "space_group": "P2/m", "property": "Bader charges", "method": {"name": "r²SCAN+rVV10, with Bader's analysis of the density", "program": "our DFT code", "known_error": "In our tests on over 100 crystals, our DFT code's and VASP's mean charges of an element differed by 0.01 e in the median, and by about 0.3 e at most, in perchlorates, where our DFT code's match a calculation with all the electrons."}, "notes": ["Sites are numbered by element in the order of the structure's list, and are given only where an element's atoms differ by 0.05 e or more.", "A Bader charge is not an oxidation state: in a salt it's usually smaller, and in an alloy it also counts how the atoms share the space.", "Our own script averages the atoms' charges, and gives any maximum of the density on a bond between two like atoms of a non-metal or metalloid to those atoms.", "Electrons between the atoms, as in an electride, count as an atom's unless the density has a maximum there.", "The values leave out spin–orbit coupling.", "The remaining notes are on the crystal's structure and ground state.", "r²SCAN+rVV10 can give a metal moments that are too large, or that the real one lacks, and can choose the wrong order."], "structure": {"cell": {"a": 7.147, "b": 4.147, "c": 7.815, "beta": 107.55}, "sites": [["Na", "1a", 0, 0, 0], ["Na", "1e", 0.5, 0.5, 0], ["Mn", "1f", 0, 0.5, 0.5], ["Sc", "1g", 0.5, 0, 0.5], ["Te", "2m", 0.2334, 0, 0.7157], ["Te", "2n", 0.2531, 0.5, 0.2814]], "relaxed_in": "r²SCAN+rVV10", "starting_structure": "a calculated one from the Alexandria database"}, "values": {"mean_charges_e": {"Na": 0.84, "Mn": 1.02, "Sc": 1.7, "Te": -1.1}, "charges_of_unlike_sites_e": {"Te1": -1.06, "Te2": -1.14}, "mean_basin_volumes_Å3": {"Na": 10.0, "Mn": 13.5, "Sc": 11.6, "Te": 43.9}}, "ground_state": {"method": "r²SCAN+rVV10", "program": "our DFT code", "energy_above_hull_meV_per_atom": 30, "magnetic_order": "ferromagnetic"}, "run_times": {"this_property": ["Our DFT code, r²SCAN+rVV10 single point with Bader charges (8 atoms, 432 k-points, spin-polarised): 58 s on 16 vCPUs (Intel Xeon)."]}}